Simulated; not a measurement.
{"material": "amorphous B₆₂Si₂₆Zr₁₂ oxide", "family": "silicate glasses and oxynitrides", "design": {"base": "B", "second": "Zr", "second_percent": 12, "third": "Si", "third_percent": 26, "fourth": null, "fourth_percent": 0, "nitrogen": 0}, "nominal_atomic_percent": {"B": 23.05, "O": 62.83, "Si": 9.67, "Zr": 4.46}, "method": "One cell of this glass, which learned potentials quenched from the melt and DFT then relaxed. One cell's values scatter about the glass's. Springs kept the hot anions from pairing. So fast a quench leaves more disorder than a real glass has, and the composition may really crystallise or unmix. VASP then calculated the cells in r²SCAN+rVV10 at one k-point, without spin. A cell counts as relaxed if no force is over 0.15 eV/Å. A learned potential proposes how the ions follow a strain or a field, and directions in which it slides are pinned. That can leave one cell's modulus a fifth too high. The moduli are Voigt's averages, an upper bound. Neighbours are counted within 1.32 times the cation's usual distance to its three nearest anions, and their means are over the cations. The mean bond length averages each kind of bond's median. The formation energy is from the elements' crystals and molecules, whose runs had their own cutoff and k-meshes, with no correction. The electrons' responses are plain r²SCAN's. The spectrum is of independent electrons on a finer mesh, with the empty bands raised by HSE06's shift. Tauc's line is fitted where α is 30,000 to 200,000 per cm, and no gap is given where it ends well below the cells' lowest transitions. The index is at 633 nm, from ε∞ in a finite field, with that spectrum's dispersion.", "check_against_measurements": {"summary": "Against measurements on dense films and bulk glasses of oxides and oxynitrides, this method's mean error, and its root-mean-square error in a change, were: density 1% low and 5% (45 cases); Young's modulus 18% low and 21% (29 cases); index 1% high and 3% (34 cases); dielectric constant κ 3% low and 37% (76 cases); Tauc gap 13% low and 23% (31 cases, and 1 with no value). Over amorphous materials of all sorts, they were 1% high and 2% for 50 bond lengths, and 1% high and 13% for 53 coordination numbers. No formation energy or thermal conductivity was compared.", "properties": {"density": {"bar": "met", "least_change_taken_as_resolved": "12%"}, "Young's modulus": {"bar": "missed, with an error in a change of 21% (23% among films), against a bar of 11% and 64% for predicting no change", "least_change_taken_as_resolved": "26%"}, "refractive index": {"bar": "missed, with an error in a change of 4.1% among films, against a bar of 3.5% and 19% for predicting no change", "least_change_taken_as_resolved": "7%"}, "dielectric constant κ": {"bar": "missed, with an error in a change of 37% (45% among films), against a bar of 15% and 90% for predicting no change", "least_change_taken_as_resolved": "57%"}, "Tauc gap": {"bar": "missed, with an error in a change of 23%, against a bar of 9% and 39% for predicting no change", "least_change_taken_as_resolved": "26%"}, "mean bond length": {"bar": "missed, with an error in a change of 2.7% among films, against a bar of 2% and 22% for predicting no change", "least_change_taken_as_resolved": "4%"}, "mean coordination number": {"bar": "missed, with an error in a change of 13% (15% among films), against a bar of 10% and 69% for predicting no change", "least_change_taken_as_resolved": "17%"}}}, "atoms_in_the_cell": {"B": 24, "O": 64, "Si": 10, "Zr": 4}, "density_g_per_cm3": 2.23, "youngs_modulus_gpa": 24.533, "mean_coordination": 3.553, "mean_bond_length_angstrom": 1.552, "formation_energy_ev_per_atom": -2.764, "static_dielectric_constant": 4.455, "refractive_index": 1.514, "tauc_gap_ev": 6.231, "bulk_modulus_gpa": 17.126, "shear_modulus_gpa": 9.726, "electronic_dielectric_constant": 2.261, "hse06_gap_between_levels_at_gamma_ev": 6.482, "failures": [], "structure_from_the_learned_potential": {"cubic_cell_side_angstrom": 11.19, "positions_angstrom": {"B": [[6.119, 8.88, 9.762], [3.478, 4.363, 8.061], [5.616, 5.368, 7.628], [5.758, 7.741, 0.597], [3.469, 10.927, 6.954], [10.228, 10.651, 2.674], [8.625, 5.309, 3.882], [1.278, 9.84, 3.092], [4.001, 1.318, 10.677], [4.48, 8.972, 7.857], [9.651, 6.292, 8.374], [1.542, 4.433, 9.919], [11.172, 3.322, 2.997], [9.958, 6.307, 1.859], [2.092, 6.529, 11.07], [1.866, 0.195, 10.118], [10.266, 3.134, 0.698], [0.102, 11.089, 4.718], [6.046, 5.322, 0.633], [8.892, 2.009, 7.735], [11.123, 9.899, 10.199], [2.467, 7.766, 6.936], [7.355, 3.752, 7.843], [4.758, 0.536, 4.99]], "O": [[8.058, 4.352, 6.826], [3.668, 3.224, 7.354], [8.868, 1.682, 6.432], [5.092, 2.273, 2.274], [1.165, 10.318, 4.392], [3.206, 0.271, 10.334], [1.919, 7.316, 9.98], [7.219, 5.259, 11.175], [8.133, 6.179, 4.843], [4.89, 7.704, 4.159], [2.489, 2.344, 5.244], [2.416, 9.299, 2.693], [0.91, 2.64, 7.348], [2.614, 4.521, 9.079], [6.423, 7.837, 10.599], [8.943, 5.599, 9.305], [9.318, 3.823, 0.04], [11.008, 6.461, 8.487], [10.569, 2.173, 3.348], [3.461, 2.384, 0.133], [7.956, 0.91, 10.941], [8.953, 5.825, 2.672], [4.09, 10.819, 5.745], [4.36, 4.392, 5.092], [0.457, 3.651, 9.714], [5.35, 1.283, 10.452], [5.008, 1.82, 5.462], [1.56, 8.412, 7.721], [9.962, 1.848, 8.592], [10.369, 1.791, 0.517], [9.616, 6.431, 0.515], [10.072, 10.972, 4.041], [10.062, 10.655, 10.523], [6.27, 6.208, 6.74], [0.004, 6.595, 2.259], [8.674, 3.979, 4.14], [6.201, 0.047, 1.405], [3.991, 10.225, 8.0], [5.645, 6.508, 1.243], [1.244, 10.219, 10.435], [10.854, 8.736, 9.554], [6.442, 10.152, 10.065], [3.844, 8.109, 6.955], [7.765, 2.577, 8.331], [9.259, 11.006, 1.809], [1.159, 1.206, 9.561], [0.68, 4.158, 3.771], [2.683, 6.853, 1.033], [3.023, 3.95, 2.099], [6.207, 4.357, 8.312], [7.395, 1.461, 3.38], [2.845, 6.352, 3.584], [2.191, 6.752, 6.126], [1.547, 5.231, 11.051], [5.188, 0.117, 3.783], [11.097, 3.743, 1.632], [0.188, 10.044, 2.255], [5.046, 8.737, 1.133], [0.217, 0.869, 5.646], [2.358, 0.479, 7.139], [5.226, 4.265, 0.624], [8.969, 6.752, 7.266], [4.251, 5.497, 7.698], [5.508, 8.495, 8.588]], "Si": [[0.295, 2.31, 8.804], [7.884, 5.911, 6.4], [3.918, 2.998, 5.723], [9.399, 0.518, 0.334], [6.007, 1.009, 2.691], [8.787, 5.313, 10.895], [4.197, 3.237, 1.325], [6.472, 0.268, 11.015], [0.743, 7.715, 8.935], [1.523, 1.592, 6.296]], "Zr": [[4.004, 6.381, 5.278], [1.609, 5.326, 2.395], [8.921, 2.055, 4.452], [3.814, 7.939, 2.507]]}}, "structure_relaxed_by_dft": {"cubic_cell_side_angstrom": 11.284, "positions_angstrom": {"B": [[6.083, 8.928, 9.878], [3.555, 4.398, 8.102], [5.706, 5.402, 7.674], [5.738, 7.763, 0.642], [3.447, 11.015, 6.969], [10.299, 10.796, 2.677], [8.721, 5.308, 3.992], [1.236, 9.922, 3.129], [4.05, 1.318, 10.746], [4.436, 9.037, 7.929], [9.695, 6.413, 8.527], [1.625, 4.46, 9.974], [11.241, 3.342, 2.93], [10.084, 6.308, 1.94], [2.118, 6.563, 11.183], [1.881, 0.219, 10.162], [10.384, 3.178, 0.623], [0.1, 11.283, 4.708], [6.096, 5.349, 0.688], [9.004, 2.064, 7.765], [11.22, 10.013, 10.268], [2.469, 7.76, 7.017], [7.467, 3.8, 7.937], [4.785, 0.555, 5.014]], "O": [[8.231, 4.455, 6.996], [3.746, 3.253, 7.399], [8.97, 1.733, 6.457], [5.157, 2.268, 2.245], [1.15, 10.479, 4.403], [3.223, 0.301, 10.387], [1.873, 7.383, 10.131], [7.305, 5.281, 0.11], [8.306, 6.223, 4.954], [4.866, 7.784, 4.234], [2.55, 2.413, 5.276], [2.348, 9.298, 2.763], [0.967, 2.7, 7.382], [2.683, 4.577, 9.113], [6.33, 7.846, 10.696], [8.943, 5.79, 9.472], [9.456, 3.913, 11.264], [11.061, 6.52, 8.651], [10.52, 2.26, 3.26], [3.531, 2.406, 0.1], [8.01, 0.874, 11.011], [9.134, 5.773, 2.787], [4.144, 10.938, 5.8], [4.445, 4.428, 5.14], [0.538, 3.676, 9.77], [5.404, 1.235, 10.547], [5.055, 1.84, 5.479], [1.561, 8.393, 7.812], [10.091, 1.936, 8.608], [10.428, 1.832, 0.422], [9.671, 6.488, 0.62], [10.154, 11.156, 4.041], [10.156, 10.759, 10.61], [6.378, 6.249, 6.805], [0.065, 6.575, 2.282], [8.62, 3.979, 4.26], [6.259, 0.023, 1.42], [3.906, 10.28, 8.026], [5.674, 6.531, 1.298], [1.249, 10.344, 10.497], [10.956, 8.845, 9.621], [6.477, 10.171, 10.219], [3.839, 8.14, 7.03], [7.862, 2.598, 8.376], [9.345, 11.166, 1.8], [1.176, 1.215, 9.569], [0.674, 4.135, 3.74], [2.712, 6.88, 1.058], [3.077, 3.925, 2.118], [6.282, 4.379, 8.359], [7.419, 1.422, 3.418], [2.884, 6.341, 3.622], [2.215, 6.739, 6.197], [1.652, 5.236, 11.124], [5.176, 0.135, 3.788], [11.254, 3.748, 1.555], [0.149, 10.135, 2.283], [5.047, 8.764, 1.211], [0.237, 1.014, 5.584], [2.328, 0.481, 7.106], [5.265, 4.295, 0.631], [9.044, 6.877, 7.397], [4.336, 5.528, 7.727], [5.461, 8.598, 8.691]], "Si": [[0.341, 2.352, 8.834], [8.01, 5.993, 6.512], [3.99, 3.033, 5.766], [9.474, 0.539, 0.303], [6.039, 0.991, 2.7], [8.855, 5.396, 11.042], [4.254, 3.238, 1.313], [6.528, 0.229, 11.119], [0.727, 7.77, 9.051], [1.55, 1.663, 6.3]], "Zr": [[4.031, 6.409, 5.334], [1.662, 5.305, 2.407], [8.949, 2.058, 4.465], [3.785, 7.98, 2.567]]}}, "run_times": ["melt and quench on the learned potential PET-MAD-S 1.6 (with VASP's single points, to correct its pressure), 6 runs (97 to 102 atoms): 2,777 to 9,282 s each on 4 vCPUs (AMD EPYC, Intel Xeon).", "r²SCAN+rVV10 relaxation in VASP, 6 runs (97 to 102 atoms): 296 to 2,071 s each on 16 vCPUs (AMD EPYC, Intel Xeon).", "r²SCAN response to a field in VASP, 4 runs (97 to 102 atoms): 662 to 1,539 s each on 16 vCPUs (AMD EPYC, Intel Xeon).", "r²SCAN response to a field in VASP (again, by damped steps, as the Born charges had missed their sum rule) (102 atoms): 2,541 s on 16 vCPUs (AMD EPYC).", "r²SCAN+rVV10 force constants in VASP, 4 runs (97 to 102 atoms): 598 to 855 s each on 16 vCPUs (AMD EPYC, Intel Xeon).", "r²SCAN+rVV10 elastic constants in VASP, 6 runs (97 to 102 atoms): 715 to 1,237 s each on 16 vCPUs (AMD EPYC).", "HSE06 levels in VASP, 4 runs (97 to 102 atoms): 107 to 193 s each on 16 vCPUs (AMD EPYC, Intel Xeon).", "r²SCAN optical spectrum in VASP, 4 runs (97 to 102 atoms): 414 to 1,011 s each on 16 vCPUs (AMD EPYC)."]}